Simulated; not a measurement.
{"material": "amorphous Al₂SiO₅", "defect": "Cr in place of Si", "method": "These results are calculated by density functional theory, in the hybrid HSE06 unless a key names another functional. The film is modelled by 6 periodic cells, with no surface, which were chosen from 8 for a low energy, a wide gap and few dangling bonds. First the learned potential PET-MAD-S 1.6 quenched them from the melt at about 70 K/ps, with springs to keep hot anions from pairing. r²SCAN then aged each by keeping whichever of over 100 local disturbances lowered it, and r²SCAN+rVV10 relaxed it to zero stress. Plain r²SCAN then relaxed its atoms once more. Each site is a random Si atom of a cell. The film only relaxes about the defect, and isn't melted or annealed with it, so an impurity that was there during growth may be bonded otherwise. Our plane-wave PAW DFT code relaxed each charge at fixed volume and spin, first in r²SCAN (500 eV) from distorted starts and from the neighbouring charges' structures, and then in HSE06 (450 eV) from the best of those, at the k-point (¼, ¼, ¼), with Γ too for the band edges. Spin–orbit coupling and zero-point motion are left out. Charged cells have Kumagai and Oba's correction, and vertical levels that of Gake et al., both in our own code, with the film's dielectric constants from perturbation theory in r²SCAN, at Γ in one to three of its cells.", "known_error": "In our tests, mostly on vacancies, H and main-group guests in oxides and nitrides, a site's thermodynamic level in HSE06 moved by 0.05 eV in VASP at the same structures (root mean square), by 0.2 in a cell four times as large, and by 0.2 with 60% more starts, which moved a mean of six sites by 0.1. Most hardly moved, and a few by 1 eV or more. Those starts moved HSE06's vertical levels by 0.4 eV, and formation energies in both HSE06 and r²SCAN by 0.2, apart from two sites in Si₃N₄. Where we compared them, HSE06's gaps of such cells lay from about 1.5 eV under measured ones (SiO₂ and AlN) to about 1 over (Nb₂O₅), so whether a level near an edge is in a real film's gap isn't settled.", "check_against_measurements": "In HSE06, eleven vertical levels in amorphous oxides were 0.9 eV from measured absorption, photoemission and detrapping energies (root mean square), which misses our bar of 0.6, though an absorption also has the attraction that these leave out. The error in a change was 1.2 eV, against 2.1 for predicting none. HSE06's thermodynamic levels in two silicate glasses failed against redox potentials in melts: under 80% of pairs were in order, and changes were worse than predicting none. A melt compensates each charge and these cells don't, and the errors follow the defect's charge, by about 1 eV for each unit.", "warnings": ["Some of these results are doubtful; see the notes after them."], "definitions": "A level is the Fermi level at which two relaxed charges are equal in energy, whatever barrier lies between them. A vertical level keeps the atoms of its first charge, and has no attraction between electron and hole. Each method's edges are its own highest filled and lowest empty levels of the same cell with nothing added. They can be tail states, and they and the film's own traps can lie on the miscoordinated atoms that a fast quench leaves. U is the level at which a charge gains an electron less that at which it loses one. It is given only at sites where every carrier is on or beside the defect, and the spin on the Cr changes in both steps with no bond between anions made or broken, so its mean needn't be the difference of the mean levels. A carrier counts as spread if under about half of it lies in a sphere of 15 atoms' volume. So small a cell can't hold a shallow, hydrogen-like state. A state with no unpaired electron is spin-restricted. Each method has its own state of each charge, which is the lowest that it found, except that one with a spread carrier has to be 0.7 eV lower to count, and one with a carrier trapped elsewhere 0.5 eV. Charges that weren't tried can be lower, as the film itself can trap further carriers. A bond is any contact within 0.45 Å of the covalent radii's sum that no third atom bridges at over 80°. Formation energies have the Fermi level at the method's own valence edge, and exchange atoms with bcc Cr and Si. They leave out what the glass itself gained, where undoing the defect shows a gain. If the Cr held all the change, its formal valence would be the charge plus 4. An atom's spin or share is that in its Voronoi cell.", "charges_tried": ["+2", "+1", "0", "−1", "−2"], "site": "3 of 6", "place_angstrom": [7.24, 1.39, 2.17], "bonds_of_the_Si_that_was_there_in_r2scan": "O at 1.56, O at 1.57, O at 1.65, O at 1.69 Å", "the_host_cells_atoms_by_number_of_bonds_in_r2scan": {"Al": {"4": 16, "5": 12}, "O": {"2": 29, "3": 41}, "Si": {"4": 13, "5": 1}}, "structure_before_relaxing_made_from_the_r2scan_host": {"lattice_angstrom": [[10.836, -0.052, -0.068], [-0.042, 11.033, 0.379], [-0.039, 0.373, 11.604]], "positions_angstrom": {"Al1": [4.49, 10.91, 2.69], "Al2": [7.6, 1.71, 7.31], "Al3": [3.92, 1.87, 10.89], "Al4": [9.33, 0.58, 4.63], "Al5": [1.07, 10.72, 7.01], "Al6": [8.08, 1.33, 10.91], "Al7": [3.64, 9.95, 5.71], "Al8": [3.08, 2.95, 3.03], "Al9": [7.51, 7.66, 7.08], "Al10": [2.18, 7.51, 7.16], "Al11": [1.83, 11.22, 3.83], "Al12": [6.96, 8.62, 1.97], "Al13": [2.19, 4.21, 10.55], "Al14": [5.76, 9.87, 7.3], "Al15": [10.49, 7.97, 8.12], "Al16": [3.35, 7.99, 3.95], "Al17": [9.15, 9.67, 6.65], "Al18": [6.52, 4.99, 7.15], "Al19": [3.69, 4.76, 7.68], "Al20": [0.63, 6.58, 3.05], "Al21": [6.01, 3.89, 3.07], "Al22": [1.27, 1.67, 9.15], "Al23": [0.73, 4.82, 7.98], "Al24": [4.48, 9.98, 11.96], "Al25": [3.67, 1.08, 7.48], "Al26": [9.79, 9.84, 0.86], "Al27": [8.98, 8.54, 3.68], "Al28": [6.01, 0.95, 4.86], "O29": [10.24, 7.44, 3.68], "O30": [5.06, 4.54, 6.18], "O31": [5.78, 8.12, 7.89], "O32": [2.93, 9.26, 12.14], "O33": [4.68, 3.32, 11.36], "O34": [6.28, 11.39, 8.22], "O35": [3.66, 9.77, 3.82], "O36": [6.63, 1.58, 10.04], "O37": [5.32, 7.27, 10.34], "O38": [10.09, 2.98, 1.81], "O39": [1.07, 9.0, 7.48], "O40": [0.77, 4.08, 6.37], "O41": [5.44, 10.29, 5.57], "O42": [0.46, 4.22, 11.29], "O43": [1.55, 10.29, 2.42], "O44": [3.02, 5.22, 11.67], "O45": [6.98, 7.52, 0.69], "O46": [7.69, 6.14, 8.09], "O47": [8.68, 1.22, 3.03], "O48": [7.25, 7.9, 3.64], "O49": [4.18, 0.28, 0.52], "O50": [7.74, 1.16, 5.55], "O51": [2.31, 2.41, 10.42], "O52": [10.23, 0.45, 0.96], "O53": [0.27, 0.42, 9.72], "O54": [9.72, 9.72, 8.47], "O55": [9.01, 9.88, 4.8], "O56": [10.26, 11.16, 6.45], "O57": [3.3, 7.43, 8.5], "O58": [2.97, 8.24, 5.68], "O59": [4.37, 3.88, 2.26], "O60": [5.69, 5.25, 0.71], "O61": [5.45, 10.11, 10.52], "O62": [1.9, 0.93, 7.68], "O63": [3.3, 1.22, 3.03], "O64": [0.28, 3.15, 8.94], "O65": [5.45, 9.47, 1.87], "O66": [0.24, 5.54, 1.71], "O67": [1.48, 5.52, 4.14], "O68": [8.82, 10.72, 10.93], "O69": [1.76, 3.27, 1.99], "O70": [2.75, 5.69, 6.45], "O71": [9.67, 4.9, 9.25], "O72": [4.7, 1.49, 6.03], "O73": [7.65, 5.92, 10.69], "O74": [6.75, 6.55, 5.87], "O75": [0.23, 9.13, 12.43], "O76": [4.26, 1.16, 9.24], "O77": [7.45, 0.59, 0.84], "O78": [3.0, 3.52, 4.79], "O79": [11.04, 1.0, 3.51], "O80": [6.07, 0.63, 3.05], "O81": [3.57, 3.02, 7.27], "O82": [3.94, 10.32, 7.51], "O83": [6.73, 5.32, 3.59], "O84": [9.31, 7.89, 6.76], "O85": [5.51, 2.81, 4.39], "O86": [8.62, 9.25, 2.06], "O87": [2.08, 10.88, 5.56], "O88": [7.45, 9.45, 6.97], "O89": [6.99, 2.94, 2.04], "O90": [8.87, 1.14, 8.38], "O91": [9.55, 7.43, 9.52], "O92": [2.03, 7.73, 2.71], "O93": [0.68, 6.58, 7.8], "O94": [9.08, 2.73, 10.78], "O95": [2.31, 4.74, 8.9], "O96": [7.19, 3.38, 7.35], "O97": [5.13, 5.57, 8.38], "O98": [4.78, 7.05, 3.93], "Si99": [5.76, 0.45, 9.37], "Si100": [4.46, 3.11, 5.73], "Si101": [4.83, 7.16, 8.81], "Si102": [6.31, 6.68, 4.28], "Si103": [10.15, 1.42, 2.19], "Si104": [8.62, 6.16, 9.44], "Si105": [10.14, 3.61, 10.1], "Si106": [9.62, 10.96, 9.47], "Si107": [6.41, 6.71, 11.4], "Si108": [1.71, 8.96, 1.54], "Si109": [1.9, 4.72, 5.42], "Si110": [0.46, 4.01, 1.42], "Si111": [4.44, 4.26, 0.63], "Cr112": [7.24, 1.39, 2.17]}}, "gap_in_hse06_ev": 5.9, "gap_in_r2scan_ev": 4.75, "levels": [{"charges": "+2/+1", "above_valence_edge_in_hse06_ev": 0.16, "below_conduction_edge_in_hse06_ev": 5.74, "above_valence_edge_in_r2scan_ev": -0.71, "notes_on_hse06": ["Here a carrier lies mainly on the film's atoms beyond the defect's first neighbours at charge +2, in a trap that the film has anyway or that the defect made."]}, {"charges": "+1/0", "above_valence_edge_in_hse06_ev": 1.28, "below_conduction_edge_in_hse06_ev": 4.62, "above_valence_edge_in_r2scan_ev": 0.87}, {"charges": "0/−1", "above_valence_edge_in_hse06_ev": 3.58, "below_conduction_edge_in_hse06_ev": 2.32, "above_valence_edge_in_r2scan_ev": 3.04}, {"charges": "−1/−2", "above_valence_edge_in_hse06_ev": 5.03, "below_conduction_edge_in_hse06_ev": 0.87, "above_valence_edge_in_r2scan_ev": 4.3}], "vertical_levels": [{"from_charge": "+1", "to_charge": "0", "above_valence_edge_in_hse06_ev": 2.68, "below_conduction_edge_in_hse06_ev": 3.23}, {"from_charge": "0", "to_charge": "+1", "above_valence_edge_in_hse06_ev": -0.19, "below_conduction_edge_in_hse06_ev": 6.09, "notes_on_hse06": ["Here it lies within the valence band."]}, {"from_charge": "0", "to_charge": "−1", "above_valence_edge_in_hse06_ev": 5.23, "below_conduction_edge_in_hse06_ev": 0.68}, {"from_charge": "−1", "to_charge": "0", "above_valence_edge_in_hse06_ev": 1.93, "below_conduction_edge_in_hse06_ev": 3.98}, {"from_charge": "−1", "to_charge": "−2", "above_valence_edge_in_hse06_ev": 7.11, "below_conduction_edge_in_hse06_ev": -1.21, "notes_on_hse06": ["Here it lies within the conduction band."]}, {"from_charge": "−2", "to_charge": "−1", "above_valence_edge_in_hse06_ev": 3.18, "below_conduction_edge_in_hse06_ev": 2.72}], "u_by_charge_in_hse06_ev": {"0": 2.3, "−1": 1.45}, "states_in_hse06": [{"charge": "+2", "unpaired_electrons": 2, "carriers": "some trapped elsewhere in the film", "lowest_of_the_charges_tried_at_fermi_levels": "below 0.16 eV", "formation_energy_in_r2scan_ev": 3.5, "correction_included_in_hse06_ev": 1.15, "bonds_of_the_added_Cr": "O at 1.58, O at 1.61, O at 1.77, O at 1.79 Å", "atoms_with_most_spin": [{"atom": "Cr112", "spin": 1.01}, {"atom": "O82", "spin": 0.57, "from_the_added_atom_angstrom": 6.2, "bonds": "Al at 1.90, Al at 1.94, Al at 2.01 Å"}, {"atom": "O41", "spin": 0.43, "from_the_added_atom_angstrom": 4.3, "bonds": "Al at 1.82, Al at 1.85, Al at 1.90 Å"}], "other_minima": [{"uncorrected_energy_over_this_in_hse06_ev": 0.66, "unpaired_electrons": 0, "carriers": "on or beside the defect"}], "unpaired_electrons_tried_in_either_method": [0, 2], "starts": {"HSE06": 2, "r²SCAN": 15}, "largest_force_ev_per_angstrom": 0.017, "relaxed_positions_of_atoms_that_moved_over_0.15_angstrom": {"Al6": [8.16, 1.35, 10.56], "Al7": [3.55, 9.89, 5.61], "Al25": [3.67, 1.25, 7.47], "O36": [6.5, 1.47, 10.17], "O41": [5.33, 10.38, 5.7], "O61": [5.33, 10.03, 10.46], "O77": [7.6, 0.64, 0.75], "O88": [7.45, 9.39, 6.78], "O89": [6.9, 3.0, 1.94], "O90": [8.74, 1.13, 8.63]}}, {"charge": "+1", "unpaired_electrons": 1, "carriers": "on or beside the defect", "lowest_of_the_charges_tried_at_fermi_levels": "above 0.16 eV and below 1.28 eV", "formation_energy_in_r2scan_ev": 2.78, "correction_included_in_hse06_ev": 0.34, "bonds_of_the_added_Cr": "O at 1.58, O at 1.61, O at 1.75, O at 1.79 Å", "atoms_with_most_spin": [{"atom": "Cr112", "spin": 1.0}], "unpaired_electrons_tried_in_either_method": [1], "starts": {"HSE06": 1, "r²SCAN": 9}, "largest_force_ev_per_angstrom": 0.021, "relaxed_positions_of_atoms_that_moved_over_0.15_angstrom": {"Al6": [8.15, 1.35, 10.56], "O36": [6.5, 1.49, 10.16], "O77": [7.61, 0.66, 0.74], "O90": [8.73, 1.12, 8.63]}}, {"charge": "0", "unpaired_electrons": 2, "carriers": "on or beside the defect", "lowest_of_the_charges_tried_at_fermi_levels": "above 1.28 eV and below 3.58 eV", "formation_energy_in_r2scan_ev": 3.65, "bonds_of_the_added_Cr": "O at 1.66, O at 1.67, O at 1.81, O at 1.87 Å", "atoms_with_most_spin": [{"atom": "Cr112", "spin": 1.8}], "unpaired_electrons_tried_in_either_method": [0, 2], "starts": {"HSE06": 1, "r²SCAN": 12}, "largest_force_ev_per_angstrom": 0.033, "relaxed_positions_of_atoms_that_moved_over_0.15_angstrom": {"Al4": [9.11, 0.54, 4.79], "Al11": [2.02, 11.17, 3.79], "O47": [8.97, 1.31, 3.22], "O69": [1.83, 3.36, 1.87], "O79": [11.5, 1.19, 3.38], "Si103": [10.38, 1.46, 2.28], "Cr112": [7.41, 1.48, 2.21]}}, {"charge": "−1", "unpaired_electrons": 3, "carriers": "on or beside the defect", "lowest_of_the_charges_tried_at_fermi_levels": "above 3.58 eV and below 5.03 eV", "formation_energy_in_r2scan_ev": 6.69, "correction_included_in_hse06_ev": 0.24, "bonds_of_the_added_Cr": "O at 1.75, O at 1.76, O at 1.90, O at 2.11 Å", "atoms_with_most_spin": [{"atom": "Cr112", "spin": 2.75}], "unpaired_electrons_tried_in_either_method": [1, 3], "starts": {"HSE06": 1, "r²SCAN": 14}, "largest_force_ev_per_angstrom": 0.025, "relaxed_positions_of_atoms_that_moved_over_0.15_angstrom": {"Al1": [4.67, 10.95, 2.67], "Al2": [7.52, 1.72, 7.45], "Al4": [9.09, 0.57, 4.89], "Al11": [2.14, 11.2, 3.78], "Al23": [0.84, 4.77, 7.89], "Al26": [9.8, 9.96, 1.0], "O36": [6.7, 1.64, 9.91], "O38": [10.26, 3.08, 1.79], "O42": [0.48, 4.34, 11.19], "O44": [3.12, 5.32, 11.55], "O47": [9.25, 1.54, 3.5], "O50": [7.6, 1.13, 5.7], "O52": [10.15, 0.51, 1.31], "O55": [8.88, 9.87, 4.92], "O63": [3.56, 1.24, 2.95], "O66": [0.28, 5.67, 1.64], "O69": [1.94, 3.49, 1.73], "O71": [9.46, 4.8, 9.28], "O72": [4.56, 1.42, 5.9], "O77": [7.29, 0.43, 0.72], "O79": [11.85, 1.47, 3.27], "O80": [6.17, 0.5, 3.13], "O88": [7.47, 9.45, 7.17], "O89": [7.22, 3.04, 2.09], "O94": [9.22, 2.6, 10.81], "Si103": [10.49, 1.61, 2.42], "Si110": [0.54, 4.15, 1.33], "Cr112": [7.6, 1.34, 2.19]}}, {"charge": "−2", "unpaired_electrons": 4, "carriers": "on or beside the defect", "lowest_of_the_charges_tried_at_fermi_levels": "above 5.03 eV", "formation_energy_in_r2scan_ev": 11.0, "correction_included_in_hse06_ev": 0.94, "bonds_of_the_added_Cr": "O at 1.80, O at 1.93, O at 1.98, O at 2.34 Å", "atoms_with_most_spin": [{"atom": "Cr112", "spin": 3.59}], "unpaired_electrons_tried_in_either_method": [0, 2, 4], "starts": {"HSE06": 1, "r²SCAN": 21}, "largest_force_ev_per_angstrom": 0.025, "relaxed_positions_of_atoms_that_moved_over_0.15_angstrom": {"Al4": [9.08, 0.5, 4.72], "Al6": [8.18, 1.04, 11.12], "Al11": [2.0, 11.15, 3.77], "Al12": [7.02, 9.15, 1.81], "Al13": [2.32, 4.23, 10.62], "Al23": [0.93, 4.76, 7.91], "O33": [4.24, 3.57, 11.27], "O36": [6.76, 1.54, 10.2], "O37": [5.15, 7.41, 10.33], "O43": [1.68, 10.27, 2.3], "O44": [2.87, 5.5, 11.7], "O45": [6.78, 7.87, 0.65], "O47": [8.95, 1.31, 3.24], "O52": [10.13, 0.37, 1.06], "O60": [5.52, 5.5, 0.71], "O64": [0.2, 3.28, 8.89], "O65": [5.26, 9.45, 1.94], "O68": [8.97, 10.56, 10.91], "O69": [1.86, 3.36, 1.84], "O71": [9.21, 4.72, 9.59], "O73": [7.5, 6.24, 10.76], "O76": [4.32, 1.34, 9.26], "O77": [7.4, -0.17, 0.82], "O79": [11.48, 1.14, 3.3], "O80": [6.01, 0.49, 3.1], "O86": [8.81, 9.01, 2.07], "O88": [7.48, 9.47, 7.14], "O89": [7.02, 3.29, 1.81], "O91": [9.64, 7.27, 9.53], "O94": [9.28, 2.38, 10.79], "Si107": [6.26, 6.99, 11.44], "Si111": [4.27, 4.51, 0.68], "Cr112": [7.08, 1.49, 1.84]}}], "notes_on_the_results": {"warnings": ["HSE06 often shares a hole between two O in silica, as at five of our six sites of Al there, where spin resonance finds it on one."]}}